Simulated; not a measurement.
{"formula": "In2MoO6", "space_group": "P4_2/mnm", "property": "surface energy and band edges", "of": {"face": "(1 0 1)", "termination": "InO, with O at 0.23 Å beneath it as cut"}, "method": {"name": "r²SCAN on a slab, with HSE06 for the band edges that are marked so", "program": "dft", "known_error": "In our tests on ten faces, ionisation energies were on average 0.4 eV off in HSE06 and 0.8 in r²SCAN, and up to 1.1 and 1.7 too low (MgO), and seven faces' affinities 0.3 and 0.4 eV off on average, and up to 0.9 and 1.2; the surface energy is untested."}, "notes": ["The cut breaks 15.5 In–O (2.13 to 2.16 Å) bonds per nm², for the two new faces together.", "The slab is bare and stoichiometric. A learned potential (PET-OMat) chose its cut and starting positions, from which r²SCAN relaxed it, with its middle held. A reconstruction may have been missed.", "The remaining notes are on the crystal's structure and ground state.", "The gap in r²SCAN is typically 20 to 30% too narrow, by our tests."], "caution": "Some of these results are doubtful; see the notes after them.", "values": {"surface_energy_J_per_m2": 0.88, "ionisation_energy_eV": 7.45, "electron_affinity_eV": 6.11, "ionisation_energy_hse06_eV": 8.23, "electron_affinity_hse06_eV": 5.91, "gap_at_face_eV": 1.34, "tensile_surface_stress_averaged_over_directions_N_per_m": -2.9, "outer_atoms_move_out_from_slab_middle_A": {"In": -0.93, "O": 0.07}}, "structure": {"cell": {"a": 4.815, "c": 9.549}, "sites": [["In", "4e", 0, 0, 0.3354], ["Mo", "2a", 0, 0, 0], ["O", "4f", 0.2827, 0.2827, 0], ["O", "8j", 0.3118, 0.3118, 0.3505]], "relaxed_in": "r²SCAN", "starting_structure": "a calculated one from the Alexandria database", "slab": {"atoms": 90, "thickness_A": 21.5, "surface_cell": {"a": 4.81, "b": 10.69, "gamma": 90.0}}}, "ground_state": {"method": "r²SCAN", "program": "dft", "energy_above_hull_meV_per_atom": 79, "magnetic_order": "none"}, "notes_on_the_results": {"notes": ["Relaxing forms new In–O bonds of 2.13 Å in place of severed ones.", "It moves In atoms by up to 1.3 Å, so the values are of a face that has rearranged, and may no longer end as it was cut."]}, "run_times": {"this_property": ["The learned potential PET-OMat, first guess at the structure, which DFT may not use (18 atoms): 9 s on 4 vCPUs (AMD EPYC).", "The learned potential PET-OMat, screening and relaxations of candidate slabs, 3 runs (at most 128 atoms): from 2.3 min (1 face) to 10 min (13 faces) on 16 vCPUs (AMD EPYC), summing to 15 min.", "r²SCAN relaxation in a fixed cell, 3 runs (54 atoms, cell with vacuum): from 63 s (6 k-points, 6 steps) to 2.2 min (8 k-points, 6 steps) on 4 vCPUs (Intel Xeon), summing to 4.7 min.", "r²SCAN single point, 6 runs: from 9 s (18 atoms, 75 k-points) to 3.7 min (54 atoms, 10 k-points, cell with vacuum) on 4 vCPUs, summing to 6.3 min.", "r²SCAN relaxation in a fixed cell, 3 runs (90 atoms, cell with vacuum): from 36 s (6 k-points, 8 steps) to 69 s (8 k-points, 7 steps) on 16 vCPUs, summing to 2.5 min.", "r²SCAN single point, 4 runs (cell with vacuum): from 22 s (54 atoms, 6 k-points) to 89 s (90 atoms, 10 k-points) on 16 vCPUs (Intel Xeon), summing to 3.6 min.", "r²SCAN single point, 2 runs (54 atoms, cell with vacuum): 39 s (4 k-points) and 45 s (6 k-points) on 4 vCPUs (Intel Xeon).", "r²SCAN single point with band energies, 3 runs (90 atoms, cell with vacuum): from 62 s (9 k-points, bands at 14 k-points) to 98 s (15 k-points, bands at 18 k-points) on 16 vCPUs (Intel Xeon), summing to 4.2 min.", "r²SCAN single point with band energies, 2 runs (18 atoms, bands at 1 k-point): 11 s (75 k-points) and 14 s (64 k-points) on 4 vCPUs (Intel Xeon).", "HSE06 single point (18 atoms, 64 k-points): 20 s on 16 vCPUs (AMD EPYC).", "HSE06 single point, 3 runs (54 atoms, cell with vacuum): from 69 s (4 k-points) to 2.7 min (6 k-points) on 16 vCPUs (Intel Xeon), summing to 6.5 min.", "Together these used 9.4 vCPU-hours.", "These runs were for 3 cuts of its faces together."]}}